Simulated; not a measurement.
{"formula": "BaLa2Rh9", "space_group": "R-3m", "property": "optical response and colour of a metal", "method": {"name": "r²SCAN", "program": "dft", "known_error": "In our tests on 21 metals, its reflectance near 633 nm missed the measured one by 4 percentage points in the median, but by 19 to 28 in copper, TiN and AuAl₂, and in an earlier test by 38 in VN."}, "notes": ["The spectrum is that of independent particles, without local fields or spin–orbit coupling. The free electrons' damping isn't calculated, but taken as 0.1 eV. The transitions between bands are smeared by 0.1 eV, and their lifetimes, which would smooth peaks and dips, are left out.", "A reflectance is a flat surface's at normal incidence, and the colour is that of its mirror reflection in daylight. They and ε are means over polarisations. The film is free-standing and has that mean ε, and the sunlight is AM1.5G. The sphere is far smaller than the wavelength, and a value for a range is a mean over photon energy.", "r²SCAN misplaces the f levels of La, so the transitions from or to them are unreliable.", "The lowest plasmon is taken as the first energy at which ε₁ rises through zero with an ε₂ under 2, or under 5 if that zero is sharp. The strongest peak of energy loss can lie far higher. Over 8 eV ε₁ often grazes zero, so the plasmon can be many eV wide, and another zero could have counted. Its energy hasn't been tested against measurement."], "structure": {"cell": {"a": 5.38, "c": 26.388}, "sites": [["Ba", "3a", 0, 0, 0], ["La", "6c", 0, 0, 0.1371], ["Rh", "3b", 0, 0, 0.5], ["Rh", "6c", 0, 0, 0.3321], ["Rh", "18h", 0.1653, 0.8347, 0.4151]], "relaxed_in": "r²SCAN", "starting_structure": "a calculated one from the Alexandria database"}, "values": {"unscreened_plasma_energy_of_free_electrons_eV": 3.45, "least_unscreened_plasma_energy_over_polarisations_eV": 2.9, "polarisation_of_plasmon_and_onset": "across c", "lowest_plasmon_eV": 10.42, "interband_onset_eV": null, "reflectance_percent": {"450 nm": 58, "550 nm": 63, "633 nm": 66, "650 nm": 66}, "permittivity_at_633_nm": {"ε1": -10, "ε2": 28}, "interband_ε2": {"0.5 eV": 89, "0.75 eV": 62, "1 eV": 48, "1.25 eV": 46, "1.5 eV": 38, "2 eV": 27, "3 eV": 15, "5 eV": 8.5}, "plasmonic_quality_−ε1/ε2_at_633_nm": 0.36, "colour_CIELAB": {"L*": 83, "a*": 1, "b*": 5, "C*": 5}, "sunlight_absorbed_by_an_opaque_piece_percent": 35, "daylight_through_a_10_nm_film_percent": 19, "width_of_hyperbolic_range_eV": 0.0, "absorption_of_a_small_sphere_in_water_um2_per_um3": {"400 to 700 nm": 13, "700 to 1350 nm": 3.6}, "mean_interband_ε2_from_800_to_2500_nm": 53}, "ground_state": {"method": "r²SCAN", "program": "dft", "energy_above_hull_meV_per_atom": 27, "magnetic_order": "none"}, "notes_on_the_results": {"notes": ["The free electrons' plasma energy is 3.45 eV (3.7 across c and 2.9 along c). The plasmon is given for light polarised across c, where the crystal conducts best. With the transitions between bands, the lowest plasmon lies at 10.42 eV, where that polarisation's ε₁ rises through zero and ε₂, with the free electrons' part, is 1.2.", "For light polarised across c, the ε₂ of the transitions between bands is already over 1 at 0.3 eV, the lowest energy that is looked at, so no onset is given. A clear window, in which it stays under 1 just above the plasmon, is looked for only where the plasmon lies under 5 eV.", "At 633 nm, by axis, ε is −5.7 + 27i across c and −19 + 32i along c. Depending on the polarisation, it reflects 62% across c and 73% along c, a contrast of 11 points.", "The absorption of a small sphere of it in water has no strong, clear peak between 0.5 and 5 eV, but rises to 63 μm² per μm³ by 5 eV. The sphere's plasmon needs ε₁ near −3.5 and a small ε₂.", "From 0.85 eV to 1.31 eV, ε₁ is negative for one polarisation and positive for another. But to count as hyperbolic it has to be larger in size than ε₂ in both, and no such range is 0.05 eV wide. Within that stretch it comes nearest at 1.16 eV, where ε is −7.4 + 43i across c and 8.4 + 55i along c."]}, "run_times": {"this_property": ["r²SCAN single point with independent-particle optics (12 atoms, 256 k-points, 234 bands, k·p interpolation between the k-points): 2.9 min on 4 vCPUs (AMD EPYC)."]}}